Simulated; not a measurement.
{"formula": "LiCrGeO4", "space_group": "Imma", "property": "effective masses", "method": {"name": "r²SCAN+U without spin–orbit coupling or phonons, as the bare bands' conductivity masses, averaged over each edge's carriers at 300 K", "program": "The DFT code and BoltzTraP2 26.3.1"}, "notes": ["A carrier's mass is the harmonic mean over directions.", "The distance to the next band is the least at one k-point, among the states within 0.1 eV of the edge.", "The moments are held in their order, which a real crystal may have lost at 300 K. Another order, even of nearly the same energy, can halve or double a heavy mass.", "Values are capped at 50 mₑ. A heavier mass is only rough, and the interpolation's noise can make it far too light.", "These masses can depend strongly on the U, and with the same U two codes differed by a quarter in one of our tests. Real carriers in such a crystal may hop as small polarons, which are left out.", "Coordinates of k are in the reciprocal axes of the conventional cell.", "The remaining notes are on the crystal's structure and ground state.", "In our tests on oxides, the gap in r²SCAN with a U missed measured ones by 0.5 eV on average, and was about as often too wide as too narrow.", "r²SCAN+U can choose the wrong magnetic order, or give one to a crystal that really has none."], "caution": "Some of these results are doubtful; see the notes after them.", "structure": {"cell": {"a": 5.756, "b": 5.838, "c": 8.253}, "sites": [["Li", "4e", 0, 0.25, 0.6182], ["Cr", "4a", 0, 0, 0], ["Ge", "4c", 0.25, 0.25, 0.25], ["O", "8h", 0, 0.0295, 0.242], ["O", "8i", 0.2321, 0.25, 0.0231]], "relaxed_in": "r²SCAN+U (U = 1 eV on Cr)", "starting_structure": "a calculated one, made by putting other elements into a structure from the Materials Project or the Crystallography Open Database and relaxing it with the learned potential PET-OMat"}, "values": {"electron_mass_mₑ": 0.61, "electron_masses_by_direction_mₑ": {"along a": 0.52, "along c": 0.63, "along b": 0.7}, "electron_density_of_states_mass_mₑ": 0.62, "effective_density_of_conduction_states_at_300_K_per_cm3": 1.2e+19, "conduction_bottom_at": "Γ", "distance_to_the_next_conduction_band_of_its_spin_eV": 0.62, "hole_mass_mₑ": 3.7, "hole_masses_by_direction_mₑ": {"along b": 1.9, "along a": 3.9, "along c": "over 50"}, "hole_density_of_states_mass_mₑ": 8.6, "effective_density_of_valence_states_at_300_K_per_cm3": 6.3e+20, "valence_top_at": "zone-boundary point k = (0.5, 0.5, 0)", "distance_to_the_next_valence_band_of_its_spin_eV": 0.4}, "ground_state": {"method": "r²SCAN+U", "program": "dft", "energy_above_hull_meV_per_atom": 0, "magnetic_order": "antiferromagnetic"}, "notes_on_the_results": {"notes": ["Holes, whose edge lies at the zone-boundary point k = (0.5, 0.5, 0): 1.85 mₑ along b, 3.86 along a and 63 along c, with a harmonic mean of 3.68. Their density-of-states mass, with all bands and valleys, is 8.61 mₑ. At the edge's own wavevector, the next band of its spin lies 0.49 eV lower. Among the states within 0.1 eV of the edge, that vertical distance falls to about 0.40 eV."], "on_the_method": {"known_error": "We have no test on magnets or on bands as narrow as its holes', whose masses depend strongly on the functional and the U, and whose real carriers often hop as small polarons."}}, "run_times": {"this_property": ["r²SCAN+U single point with band energies, 6 runs (14 atoms, 320 k-points, spin-polarised): from 9 s (bands at 1 k-point) to 31 s (bands at 297 k-points) on 16 vCPUs, summing to 2.1 min.", "BoltzTraP2, band interpolation and Boltzmann transport (14 atoms, 6 bands, 545 irreducible k-points): 7 s on 4 vCPUs (AMD EPYC).", "Together these used 35 vCPU-minutes."]}}